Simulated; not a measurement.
{"formula": "LaMg4Zn8", "space_group": "I4/mmm", "property": "optical response and colour of a metal", "method": {"name": "r²SCAN", "program": "dft", "known_error": "In our tests on 21 metals, its reflectance near 633 nm missed the measured one by 4 percentage points in the median, but by 19 to 28 in copper, TiN and AuAl₂, and in an earlier test by 38 in VN."}, "notes": ["The spectrum is that of independent particles, without local fields or spin–orbit coupling. The free electrons' damping isn't calculated, but taken as 0.1 eV. The transitions between bands are smeared by 0.1 eV, and their lifetimes, which would smooth peaks and dips, are left out.", "A reflectance is a flat surface's at normal incidence, and the colour is that of its mirror reflection in daylight. They and ε are means over polarisations. The film is free-standing and has that mean ε, and the sunlight is AM1.5G. The sphere is far smaller than the wavelength, and a value for a range is a mean over photon energy.", "r²SCAN misplaces the f levels of La, so the transitions from or to them are unreliable.", "The lowest plasmon is taken as the first energy at which ε₁ rises through zero with an ε₂ under 2, or under 5 if that zero is sharp. The strongest peak of energy loss can lie far higher. Over 8 eV ε₁ often grazes zero, so the plasmon can be many eV wide, and another zero could have counted. Its energy hasn't been tested against measurement."], "structure": {"cell": {"a": 9.38, "c": 5.187}, "sites": [["La", "2a", 0, 0, 0], ["Mg", "8i", 0.3486, 0, 0], ["Zn", "8f", 0.25, 0.25, 0.25], ["Zn", "8j", 0.2866, 0.5, 0]], "relaxed_in": "r²SCAN", "starting_structure": "a guess, made by putting other elements into another crystal's structure, and relaxing or resizing it with learned potentials"}, "values": {"unscreened_plasma_energy_of_free_electrons_eV": 5.04, "least_unscreened_plasma_energy_over_polarisations_eV": 4.29, "polarisation_of_plasmon_and_onset": "along c", "lowest_plasmon_eV": 12.2, "interband_onset_eV": null, "reflectance_percent": {"450 nm": 74, "550 nm": 76, "633 nm": 74, "650 nm": 74}, "permittivity_at_633_nm": {"ε1": -21, "ε2": 34}, "interband_ε2": {"0.5 eV": 59, "0.75 eV": 68, "1 eV": 65, "1.25 eV": 56, "1.5 eV": 59, "2 eV": 32, "3 eV": 11, "5 eV": 4.1}, "plasmonic_quality_−ε1/ε2_at_633_nm": 0.62, "colour_CIELAB": {"L*": 90, "a*": -1, "b*": 1, "C*": 2}, "sunlight_absorbed_by_an_opaque_piece_percent": 27, "daylight_through_a_10_nm_film_percent": 13, "width_of_hyperbolic_range_eV": 0.0, "absorption_of_a_small_sphere_in_water_um2_per_um3": {"400 to 700 nm": 9.9, "700 to 1350 nm": 2.6}, "mean_interband_ε2_from_800_to_2500_nm": 62}, "ground_state": {"method": "r²SCAN", "program": "dft", "energy_above_hull_meV_per_atom": 0, "magnetic_order": "none"}, "notes_on_the_results": {"notes": ["The free electrons' plasma energy is 5.04 eV (4.3 across c and 6.3 along c). The plasmon is given for light polarised along c, where the crystal conducts best. With the transitions between bands, the lowest plasmon lies at 12.20 eV, where that polarisation's ε₁ rises through zero and ε₂, with the free electrons' part, is 0.46.", "Up to 8 eV, the mean ε₂ of the transitions between bands has a local peak of 68 at 0.8 eV. For light polarised along c, the ε₂ of the transitions between bands is already over 1 at 0.3 eV, the lowest energy that is looked at, so no onset is given. A clear window, in which it stays under 1 just above the plasmon, is looked for only where the plasmon lies under 5 eV.", "At 633 nm, depending on the polarisation, it reflects 76% across c and 70% along c, a contrast of 6 points.", "The absorption of a small sphere of it in water has no strong, clear peak between 0.5 and 5 eV, but rises to 102 μm² per μm³ by 5 eV. The sphere's plasmon needs ε₁ near −3.5 and a small ε₂.", "From 0.46 eV to 1.02 eV, ε₁ is negative for one polarisation and positive for another. But to count as hyperbolic it has to be larger in size than ε₂ in both, and no such range is 0.05 eV wide. Within that stretch it comes nearest at 0.64 eV, where ε is 20 + 88i across c and −60 + 47i along c."]}, "run_times": {"this_property": ["r²SCAN single point with independent-particle optics (13 atoms, 320 k-points, 80-point k-mesh for the optics, 156 bands, k·p interpolation between the k-points): 2.1 min on 4 vCPUs (AMD EPYC)."]}}